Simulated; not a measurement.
{"formula": "LaV3O9", "space_group": "P2_1/m", "property": "barrier to an ion's migration", "of": {"ion": "La", "charge": 3, "mechanism": "interstitial", "path": "the easiest"}, "method": {"name": "HSE06 in a supercell, on paths from nudged elastic bands in the learned potential PET-OMat", "program": "The DFT code, with UPET 0.3.1 and ASE 3.30 for the paths", "known_error": "In our tests on 21 barriers of charged defects in insulators, nearly all of them vacancies, HSE06 missed the measured one by 0.16 eV on average and was too low in 17, where r²SCAN missed by 0.13 eV; none of those had a charge of over 2, for which supercells err more."}, "notes": ["The barrier is the least energy, above the lowest form of one isolated interstitial, at which the hops that were found join into an endless path. The energy to make the interstitial, its binding to other defects, and zero-point motion are left out.", "The potential's own figures and the hops' lengths come from structures that the learned potential PET-OMat relaxed and DFT didn't. The potential was trained on PBE, and has no notion of charge.", "HSE06 samples the supercell's whole zone with one special k-point.", "Within one search, any second potential only recalculates the energies, with no atom moved, and its figures aren't given here.", "The search follows a limited number of forms and hops, and can miss a lower path.", "Fixed settings of the search for hops, unless a run says otherwise: BFGS relaxes the defect's forms to 0.015 eV/Å or for 150 steps, whichever comes first. Each hop is first relaxed halfway along, in up to 5 of the roomiest ways past the atoms in between. Only hops that may bear on a barrier, and a few more, get a band, by one of those ways. Another way gets one only if its middle lies below that band's top, so a lower way can be missed. A band starts with 5 to 9 images between its ends, and has springs of 1 eV/Å² and the improved tangent. FIRE moves it to 0.3 eV/Å or for 25 steps, and then, with its top image climbing and looser limits for the others, to 0.04 eV/Å or for 80 steps. A band that passes a resting place is split there. A top image that hasn't settled is then moved on its own, by BFGS. A hop is given up if its ends relax to other places, if over 0.12 eV/Å is left on its top image, or if an atom jumps over 2.2 Å between images. In a larger cell BFGS relaxes each form and saddle to 0.01 eV/Å or for 110 steps, with a saddle kept from moving along its band. Any band still running 120 minutes into the search is stopped, and so is any relaxation at 180 minutes.", "Fixed settings of DFT's correction of a hop: it takes up to 10 quasi-Newton steps, which start from the potential's force constants and move no atom over 0.2 Å. They end once the next is predicted to change the energy by under 0.02 eV, or 0.06 after the last that is allowed, and that change is added. A saddle whose first forces reach 0.15 eV/Å (rms) is also tested by a step off it, if any step is left. HSE06 takes its own such steps after the semilocal functional's, from that one's geometry and force constants wherever it has settled the cell.", "The remaining notes are on the crystal's structure and ground state.", "In our tests on thirteen oxides of pentavalent V, the gap in r²SCAN was from 13% narrower than the measured one to 30% wider, and more often wider."], "caution": "Some of these results are doubtful; see the notes after them.", "values": {"barrier_eV": 2.22, "path_crosses_the_crystal": "along b", "hops_calculated_in_DFT": [{"between": "two like interstitial sites", "length_Å": 4.75, "direction": "along b", "saddle_above_the_lowest_form_eV": 2.22}], "neighbours_of_the_moving_ion": {"at_the_limiting_saddle": "5 O at 2.26 to 2.42 Å, 1 more O at 2.92 Å and 4 V at 3.01 to 3.26 Å", "nearest_other_atom_there": "O at 3.07 Å"}, "by_the_learned_potential_alone": {"barrier_without_size_correction_eV": 1.26, "energies_along_the_limiting_hop_without_size_correction_eV": [0.01, 0.11, 0.54, 1.03, 1.26, 1.2, 1.15, 1.09, 0.71, 0.23, 0.0], "limiting_hop_bows_by_Å": 0.5}}, "structure": {"cell": {"a": 4.974, "b": 9.489, "c": 7.44, "beta": 100.25}, "sites": [["La", "2e", 0.0784, 0.25, 0.0009], ["V", "2e", 0.7358, 0.25, 0.3487], ["V", "4f", 0.4441, 0.5725, 0.3011], ["O", "2e", 0.0654, 0.25, 0.3532], ["O", "2e", 0.6141, 0.25, 0.125], ["O", "2e", 0.7165, 0.25, 0.723], ["O", "4f", 0.2227, 0.0089, 0.1442], ["O", "4f", 0.2817, 0.1096, 0.7815], ["O", "4f", 0.3883, 0.5926, 0.5598]], "relaxed_in": "r²SCAN", "starting_structure": "a calculated one from the Materials Project"}, "ground_state": {"method": "r²SCAN", "program": "dft", "energy_above_hull_meV_per_atom": 14, "magnetic_order": "none"}, "notes_on_the_results": {"notes": ["The supercell has 78 atoms and repeats every 9.5 Å, with the crystal's lattice held. The interstitial is made by adding La³⁺, against a uniform background charge, so no polaron goes with it. A real interstitial may take a lower charge than that. The lattice is r²SCAN's, and HSE06's own could give another barrier. PET-MAD was tried first, but didn't reach the saddle of a hop that might decide the barrier. The potential has no notion of charge, so its own energies may be those of another charge.", "As the potential relaxes it in this supercell, without DFT, the interstitial is at (0.00, 0.00, 0.50), with 7 O at 2.25 to 2.60 Å, 1 more O at 2.64 Å and 6 V at 3.15 to 3.29 Å.", "The barrier isn't corrected for the strain between the defect and its periodic copies, which is often worth 0.1 eV. The potential's correction, from a cell of 312 atoms (17.6 Å), wasn't applied, since the potential misses HSE06's energy for a form or saddle here by over 0.2 eV.", "For comparison, r²SCAN by the DFT code puts the limiting saddle 2.17 eV above the same form of the interstitial, in the same supercell, where HSE06 has 2.22.", "On the interstitial as r²SCAN had relaxed it, HSE06 found forces of 0.65 eV/Å (rms), and took 2 steps, which moved atoms by up to 0.06 Å. On the saddle as r²SCAN had relaxed it, HSE06 found forces of 0.65 eV/Å (rms), and took 2 steps, which moved atoms by up to 0.12 Å.", "Of 2 candidate hops, the potential has a finished band for 1. Those with no finished band include one of 4.97 Å along a, whose roughly relaxed middle lies at 2.11 eV.", "HSE06's barrier was sought only for the easiest path. In the semilocal functional, the easiest path takes 2.17 eV, and joining hops into one network in all three directions takes 2.47 eV with a size correction, by a calculation that rests partly on structures which only the potential PET-MAD relaxed. As the potential PET-MAD relaxes it, the path of the 2.47 eV hop bows 2.8 Å, so there may be other ways between its ends, which weren't followed.", "PET-OMat learned the oxides and fluorides of V with a Hubbard U."]}, "run_times": {"this_property": ["HSE06 single point, 8 runs: from 20 s (26 atoms, 20 k-points) to 87 s (79 atoms, 1 k-point, charged cell) on 16 vCPUs (AMD EPYC), summing to 7.7 min.", "r²SCAN single point, 14 runs: from 15 s (26 atoms, 20 k-points) to 32 s (79 atoms, 1 k-point, charged cell) on 4 vCPUs, summing to 5.8 min.", "The learned potential PET-MAD, relaxations and nudged elastic bands for an interstitial's hops, then single points of the smaller cell in PET-OMat (79 atoms, at least 15 paths, minima and saddles relaxed again with 313 atoms): 2.2 h on 16 vCPUs (AMD EPYC).", "The learned potential PET-OMat, relaxations and nudged elastic bands for an interstitial's hops, then single points of the smaller cell in PET-MAD (79 atoms, at least 1 path, minima and saddles relaxed again with 313 atoms): 5.2 min on 16 vCPUs (Intel Xeon).", "The learned potential PET-OMat, finite-difference Hessian to precondition DFT's steps, 2 runs (79 atoms): 51 to 56 s each on 4 vCPUs (AMD EPYC).", "Together these used 39 vCPU-hours."]}}